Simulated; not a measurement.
{"formula": "NiCuSn2", "space_group": "P2_1/m", "property": "plasma frequency and Fermi velocity", "method": {"name": "r²SCAN", "program": "The DFT code and BoltzTraP2 26.3.1", "known_error": "In our tests on 28 metals, its plasma frequencies missed the measured ones by 13% in the median and were mostly too high, most of all in the magnets Fe and FeSn, at 1.7 and 2.6 times the measured."}, "notes": ["BoltzTraP2 interpolated the bands from 8784 irreducible k-points. The sums over the Fermi surface are at 300 K, without spin–orbit coupling. The plasma frequency is Drude's, unscreened. All electrons are taken to have one mean free path λ, which isn't calculated. Correlations that make electrons heavier are left out.", "The remaining notes are on the crystal's structure and ground state.", "r²SCAN puts grey tin, the reference for Sn, about 0.1 eV per atom too far below white tin, the metal (against the real difference in Mehl et al., arXiv:2010.07168). So a metal's formation energy can be about 0.1 eV too high for each Sn atom, as our fit to measured intermetallics also finds, with a wide scatter. That changes its energy above the hull only where elemental Sn is a competing phase."], "caution": "The crystal's structure or ground state is in some doubt; see the notes after the results.", "values": {"plasma_frequency_eV": 6.04, "rms_fermi_velocity_1e5_m_per_s": 8.26, "resistivity_times_mean_free_path_1e-16_ohm_m2": 11.6, "lowest_plasma_frequency_eV": 5.04, "highest_plasma_frequency_eV": 6.56, "resistivity_times_mean_free_path_along_best_axis_1e-16_ohm_m2": 10.1, "resistivity_times_mean_free_path_along_worst_axis_1e-16_ohm_m2": 16.0}, "structure": {"cell": {"a": 5.087, "b": 4.014, "c": 7.147, "beta": 110.87}, "sites": [["Ni", "2e", 0.1437, 0.25, 0.2928], ["Cu", "2e", 0.1726, 0.25, 0.7843], ["Sn", "2e", 0.7045, 0.25, 0.4341], ["Sn", "2e", 0.7338, 0.25, 0.9242]], "relaxed_in": "r²SCAN", "starting_structure": "a calculated one from the Alexandria database"}, "ground_state": {"method": "r²SCAN", "program": "dft", "energy_above_hull_meV_per_atom": 106, "magnetic_order": "none"}, "notes_on_the_results": {"notes": ["The plasma frequency is 6.56 eV along b, 6.40 at 6° from c and 5.04 at 6° from the normal to the bc plane, with a root mean square of 6.04. On their own k-mesh, these sums have 0.35 states per eV and atom at the Fermi level.", "The resistivity times λ is 10.1 × 10⁻¹⁶ Ω m² along b, 10.3 at 4° from c and 16.0 at 4° from the normal to the bc plane, with a harmonic mean of 11.6.", "The remaining notes are on the crystal's structure and ground state.", "Another structure of this formula, one built by analogy with a form of NiAuSn₂, in space group P-3m1, lies 95 meV per atom below the crystal."]}, "run_times": {"this_property": ["r²SCAN single point with band energies, 17 runs (8 atoms, 324 k-points): from 11 s (bands at 1,032 k-points) to 41 s (bands at 1,110 k-points) on 16 vCPUs, summing to 6.9 min.", "BoltzTraP2, band interpolation and Boltzmann transport, 4 runs (8 atoms, 6 bands): from 9 s (401 irreducible k-points) to 60 s (3,094 irreducible k-points) on 4 vCPUs (AMD EPYC), summing to 93 s.", "BoltzTraP2, band interpolation and Boltzmann transport (8 atoms, 6 bands, 8,784 irreducible k-points): 3.5 min on 32 vCPUs (AMD EPYC).", "Together these used 3.8 vCPU-hours."]}}